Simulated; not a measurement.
{"fragment": "SiF", "formula": "SiF", "covered_by": "Si*, 16 in the cell, or 14.3 a nm²", "face": "Mo(110)", "about": "Part of a network of reactions for the thermal atomic layer deposition of Mo on itself. The slab was cut from the crystal at rev-vdW-DF2's lattice (a = 3.149 Å), and is 6.7 Å thick, with its lowest 50% of atoms held. In rev-vdW-DF2's tests of this slab with Cl, CO and an adatom, a finer k-mesh than the energies' moved an energy of adsorption by up to 0.03 eV (1.5%), a wider cell (where the site was the same) by 0.02 eV (0.8%), and more held layers by 0.02 eV (0.9%), where the percentages are of those energies' mean size. ", "method": "Plane-wave PAW DFT in our DFT code. rev-vdW-DF2 made the structures and vibrations, from starts that learned potentials proposed, and r²SCAN+rVV10, optB88-vdW and RPBE are single points on those structures. optB88-vdW is close kin to rev-vdW-DF2, so their agreement shows little. RPBE has no dispersion, so it binds large fragments too weakly, to the slab and to each other. A star marks what is adsorbed. Energies are electronic, with no zero-point energy unless they say so. PET-MAD ran with D3 dispersion. The slab is Mo64, with its lowest 32 atoms held, in a cell of 1.12 nm² by 25 Å, with a dipole correction. Its k-mesh is 2×2 shifted for structures and 3×3 for energies, which are extrapolated from a Gaussian smearing of 0.2 eV. Each energy had a search for lower electronic states. rev-vdW-DF2's also tested for a magnet, and the other methods have spin only where it found one. In a bond or a structure the slab's atoms are marked (s) and the layer's (l), and z is from the slab's highest atom under the layer alone. Atoms count as bonded within 1.22 times the sum of their covalent radii plus 0.1 Å, and hollows of different stacking aren't told apart. Wavenumbers are with the slab held still, so by the reduced mass the stretch of a bond to one of its atoms is too low, by up to about half where that atom is much the lighter. The layer is held still too, so the stretch of a heavy atom's bond to one of its light atoms can be several times too low. The layer serves as the surface. Its atoms stay near their places in the lowest arrangement found in which all touch the slab, and none of the slab's moves by over about 1.8 Å. Each energy is taken against that layer alone. Whatever the equation names is added to the whole layer. Whether such a layer would form, or last at a process's temperature, isn't tested here.", "the_layer_alone_in_rev-vdW-DF2": {"copies_by_their_bonds": {"Si to 3 Mo": 9, "Si to 4 Mo": 5, "Si to 2 Mo": 2}, "contacts_of_bonding_length_between_copies": {"Si–Si": 26}}, "known_errors": ["Against 9 binding energies of H, O and small molecules on Ru, Rh and Ir, derived from measurements, the mean absolute error was 0.33 eV (29% of the mean size) in rev-vdW-DF2, 0.49 (43%) in r²SCAN+rVV10, 0.33 (29%) in optB88-vdW and 0.29 (25%) in RPBE. In rev-vdW-DF2, all of them were too strong. RPBE's error is mostly that of NH₃ and two alkanes, which it binds too weakly or not at all. In rev-vdW-DF2, 7 differences between them of over 0.2 eV (0.61 on average) were 25% off, and 100% had the right sign. So rev-vdW-DF2 missed our pass mark (0.2 eV and 25%, with differences under 50% off and 85% right in sign). Trends between faces are barely tested. No measured case had a halogen, a precursor or a large ligand, or was on Mo or a compound.", "That check is of clean faces. Among spectators only two values were checked, water's binding among O on Ru and CO's barrier to burning among O on Rh (with 0.44 of a layer, against the measured 0.5), and the mean absolute error was 0.18 eV (20% of the mean size) in rev-vdW-DF2, 0.33 (37%) in r²SCAN+rVV10, 0.18 (21%) in optB88-vdW and 0.27 (30%) in RPBE. These are too few for a pass.", "A lower arrangement may exist. A fragment that is no step's reactant has seldom had such a start.", "Of 161 random states and tops on covered faces, a search twice as long from another seed found one lower by over 0.1 eV for 29 (18%), by 1.12 eV at most, and only a higher one for 25. It found one for 1 of the 2 that had none.", "In 14 random cases with no spin in the narrower cells, VASP's r²SCAN+rVV10 gave the saddles' heights over their two ends within 0.008 eV of this program's on average (1.0% of their mean size), and 0.04 eV at worst."], "search": "The learned potential PET-MAD relaxed 40 starts, and then 16 changes to the lowest. Another learned potential relaxed the lowest again, with more starts. DFT relaxed 5 of the proposed structures.", "reaction": "HF(g) + SiH4(g) → SiF* + 2.5 H2(g)", "its_energy_eV": {"covered": {"rev-vdW-DF2": -1.42, "r²SCAN+rVV10": -1.56, "optB88-vdW": -1.31, "RPBE": -1.04, "range": "0.52 eV, 39% of their mean size (0.25 eV without RPBE)", "signs": "agree"}, "clean": {"rev-vdW-DF2": -2.66, "r²SCAN+rVV10": -2.83, "optB88-vdW": -2.61, "RPBE": -2.26}}, "rise_from_the_clean_face_eV": {"rev-vdW-DF2": 1.24, "r²SCAN+rVV10": 1.27, "optB88-vdW": 1.31, "RPBE": 1.23, "range": "0.08 eV, 6% of their mean size (0.07 eV without RPBE)", "signs": "agree"}, "in_rev-vdW-DF2": {"bonded": "Si to 3 Si", "bonded_on_the_clean_face": "Si to 4 Mo", "bonds_to_the_slab_Å": {"Si2–Si(l)": [2.33, 2.33, 2.36]}, "own_bonds_Å": {"F1–Si2": 1.61}, "bader_charge_e": 0.05, "bader_charges_e": {"F1": -0.86, "Si2": 0.91}, "work_function_eV": {"the_layer_alone": 4.97, "with_it": 5.01}, "wavenumbers_cm-1": "103 111 231 259 329 843", "structure_Å": "F1 0.00 0.00 4.86; Si2 0.03 -0.03 3.25; Si(l) 0.47 1.71 1.77; Si(l) 1.51 -1.25 1.86; Si(l) -1.51 -1.10 1.86"}, "run_times": ["a search for a fragment's layers with the learned potential PET-MAD (89 atoms): 1,412 s on 16 vCPUs (AMD EPYC).", "anneals by molecular dynamics, and relaxations with a learned potential, and not DFT (80 atoms): 109 s on one shared H100.", "relaxations with a learned potential, and not DFT, 2 runs (80 to 82 atoms): 2 to 9 s each on one shared H100.", "rev-vdW-DF2 relaxation of a slab in our DFT code, 10 runs (80 to 82 atoms): 53 to 196 s each on 16 vCPUs (AMD EPYC, Intel Xeon).", "rev-vdW-DF2 single point on a slab in our DFT code, with a search for lower electronic states, 4 runs (80 to 82 atoms): 26 to 808 s each on 16 vCPUs (AMD EPYC, Intel Xeon).", "a search for a fragment's poses with the learned potential PET-MAD (82 atoms): 244 s on 16 vCPUs (Intel Xeon).", "r²SCAN+rVV10 single point on a slab in our DFT code, with a search for lower electronic states, 2 runs (80 to 82 atoms): 229 to 474 s each on 16 vCPUs (AMD EPYC, Intel Xeon).", "optB88-vdW single point on a slab in our DFT code, with a search for lower electronic states, 2 runs (80 to 82 atoms): 47 to 59 s each on 16 vCPUs (AMD EPYC).", "RPBE single point on a slab in our DFT code, with a search for lower electronic states, 2 runs (80 to 82 atoms): 67 to 78 s each on 16 vCPUs (AMD EPYC).", "rev-vdW-DF2 force constants of an adsorbate by finite differences in our DFT code (82 atoms): 158 s on 16 vCPUs (AMD EPYC)."]}